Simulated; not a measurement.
{"formula": "Ag4PbP10", "space_group": "R3m", "property": "orbital make-up of the electronic states", "method": {"name": "r²SCAN, with Löwdin's projections of the states", "program": "our DFT code", "known_error": "In our tests on 61 crystals, our DFT code and VASP agreed within 0.05 eV on a centre and 1 point on a share nine times in ten, but another choice of orbitals often changes a share by 10 to 60% of itself, and typically moves a centre by 0.1 eV, or by 0.3 for an early metal's d and 0.7 for a metal's p."}, "notes": ["Our DFT code projects the states on free atoms' orbitals, made orthogonal by Löwdin's method, and our own script averages over energy, so counts and shares are approximate.", "A shell's centre is the mean energy of the middle 80% of its filled states, over all its element's atoms, and its marks are the means around their 10% and 90% points. Its count includes its share of the bonds, so a formally empty shell has one too.", "Energies are from the valence-band top, and states are counted down to −12 eV, or −17 for Pb 6s, Pb 6p and P 3p. A shell may have gaps between its marks, so its centre is a mean and needn't be a level. Weight in a distant band can pull a mark far out, and the centre too.", "The shares of the highest filled and the lowest empty state are means over any states that are degenerate with them. Those within 0.3 eV can differ, since a flatter band nearby can outweigh that state.", "The rest of the states lies in shells that aren't named, such as most elements' outer s, or in no orbital, as between the atoms. Most metals' empty p shells aren't projected on, so their neighbours' counts and shares take in part of that weight.", "These states are calculated without spin–orbit coupling, which would split Pb 6p."], "caution": "The crystal's structure or ground state is in some doubt; see the notes after the results.", "structure": {"cell": {"a": 7.629, "c": 18.952}, "sites": [["Ag", "3a", 0, 0, 0], ["Ag", "9b", 0.1618, 0.8382, 0.2113], ["Pb", "3a", 0, 0, 0.4273], ["P", "3a", 0, 0, 0.8679], ["P", "9b", 0.1548, 0.8452, 0.8287], ["P", "9b", 0.1568, 0.8432, 0.7134], ["P", "9b", 0.1779, 0.8221, 0.34]], "relaxed_in": "r²SCAN", "starting_structure": "a calculated one, made by putting other elements into a structure from the Materials Project or the Crystallography Open Database and relaxing it with the learned potential PET-OMat"}, "values": {"filled_shells": {"Ag 4d": {"electrons_per_atom": 9.8, "centre_eV": -4.53, "lower_mark_eV": -5.7, "upper_mark_eV": -2.8}, "Pb 6s": {"electrons_per_atom": 1.9, "centre_eV": -8.14, "lower_mark_eV": -10.3, "upper_mark_eV": -2.7}, "Pb 6p": {"electrons_per_atom": 2.0, "centre_eV": -3.1, "lower_mark_eV": -8.2, "upper_mark_eV": -1.1}, "P 3p": {"electrons_per_atom": 3.6, "centre_eV": -4.24, "lower_mark_eV": -9.5, "upper_mark_eV": -1.0}}, "shares_within_0.3_eV_of_the_valence_band_top_percent": {"P 3p": 79, "Ag 4d": 14, "the rest": 7}, "shares_within_0.3_eV_of_the_conduction_band_bottom_percent": {"Pb 6p": 41, "P 3p": 21, "Pb 6s": 3, "Ag 4d": 2, "the rest": 33}, "shares_of_the_highest_filled_state_percent": {"P 3p": 83, "Ag 4d": 14, "the rest": 3}, "shares_of_the_lowest_empty_state_percent": {"Pb 6p": 47, "P 3p": 15, "Pb 6s": 3, "Ag 4d": 2, "the rest": 34}}, "ground_state": {"method": "r²SCAN", "program": "our DFT code", "energy_above_hull_meV_per_atom": 0, "magnetic_order": "none"}, "notes_on_the_results": {"notes": ["The remaining notes are on the crystal's structure and ground state.", "In r²SCAN, a gap as narrow as this crystal's is often half the real one, or less."]}, "run_times": {"this_property": ["Our DFT code, r²SCAN single point with density of states (15 atoms, 5×5×5 k-mesh, 9×9×9 k-mesh for the density of states): 62 s on 16 vCPUs (Intel Xeon)."]}}